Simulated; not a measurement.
{"formula": "CsPdSe", "space_group": "C2/m", "property": "orbital make-up of the electronic states", "method": {"name": "r²SCAN+rVV10, with Löwdin's projections of the states", "program": "our DFT code", "known_error": "In our tests on 61 crystals, our DFT code and VASP agreed within 0.05 eV on a centre and 1 point on a share nine times in ten, but another choice of orbitals often changes a share by 10 to 60% of itself, and typically moves a centre by 0.1 eV, or by 0.3 for an early metal's d and 0.7 for a metal's p."}, "notes": ["Our DFT code projects the states on free atoms' orbitals, made orthogonal by Löwdin's method, and our own script averages over energy, so counts and shares are approximate.", "A shell's centre is the mean energy of the middle 80% of its filled states, over all its element's atoms, and its marks are the means around their 10% and 90% points. Its count includes its share of the bonds, so a formally empty shell has one too.", "Energies are from the Fermi level, and states are counted down to −12 eV, or −17 for Cs 5p and Se 4p. A shell may have gaps between its marks, so its centre is a mean and needn't be a level. Weight in a distant band can pull a mark far out, and the centre too.", "Densities of states are of both spins, and are converged to about 5%, except beside narrow peaks and in dips. Those at the Fermi level are averaged over about 0.1 eV, so beside a steep edge they take in its tail.", "The empty d shell of Cs isn't projected on, though those of Ca, Sr and Ba are. So the other atoms' figures take in part of that weight, and can read up to about a fifth higher than they would beside one of those three.", "The rest of the states lies in shells that aren't named, such as most elements' outer s, or in no orbital, as between the atoms. Most metals' empty p shells aren't projected on, so their neighbours' counts and shares take in part of that weight.", "These states are calculated without spin–orbit coupling, which would split Cs 5p and Se 4p."], "structure": {"cell": {"a": 13.337, "b": 4.438, "c": 6.603, "beta": 106.77}, "sites": [["Cs", "4i", 0.1002, 0, 0.3025], ["Pd", "4i", 0.205, 0, 0.8916], ["Se", "4i", 0.3666, 0, 0.2168]], "relaxed_in": "r²SCAN+rVV10", "starting_structure": "a calculated one from the Alexandria database"}, "values": {"filled_shells": {"Cs 5p": {"electrons_per_atom": 6.0, "centre_eV": -9.31, "lower_mark_eV": -9.6, "upper_mark_eV": -9.1}, "Pd 4d": {"electrons_per_atom": 9.3, "centre_eV": -2.6, "lower_mark_eV": -4.7, "upper_mark_eV": -1.1}, "Se 4p": {"electrons_per_atom": 4.8, "centre_eV": -3.09, "lower_mark_eV": -5.3, "upper_mark_eV": -0.7}}, "states_at_the_fermi_level_per_eV_per_atom": 0.24, "mean_states_per_eV_per_atom_in_ranges_from_the_fermi_level": {"−1.5 to 0 eV": 0.64, "−0.3 to 0 eV": 0.25, "0 to 0.3 eV": 0.29, "0 to 1.5 eV": 0.21}, "shares_at_the_fermi_level_percent": {"Se 4p": 46, "Pd 4d": 42, "the rest": 12}, "states_at_the_fermi_level_per_eV_per_atom_of_its_element": {"Pd 4d": 0.31, "Se 4p": 0.34}}, "ground_state": {"method": "r²SCAN+rVV10", "program": "our DFT code", "energy_above_hull_meV_per_atom": 56, "magnetic_order": "none"}, "notes_on_the_results": {"notes": ["Within 1.5 eV of the Fermi level the density of states, per eV and atom and averaged over about 0.1 eV, is highest (1.17) at −0.75 eV. It stays above half of that from −1.18 to −0.43 eV. Within 1.5 eV of the Fermi level it is lowest (0.099) at +1.25 eV.", "The remaining notes are on the crystal's structure and ground state.", "The crystal's relaxation began in space group P-1 with 6 atoms in the primitive cell, and ended within 0.03 Å of the higher symmetry of space group C2/m."]}, "run_times": {"this_property": ["Our DFT code, r²SCAN+rVV10 single point with density of states (6 atoms, 324 k-points, 1,936-point k-mesh for the density of states): 70 s on 16 vCPUs (Intel Xeon)."]}}